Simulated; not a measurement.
{"formula": "La2Ir7Al12", "space_group": "P-6", "property": "plasma frequency and Fermi velocity", "method": {"name": "r²SCAN", "program": "The DFT code and BoltzTraP2 26.3.1", "known_error": "In our tests on 28 metals, its plasma frequencies missed the measured ones by 13% in the median and were mostly too high, most of all in the magnets Fe and FeSn, at 1.7 and 2.6 times the measured."}, "notes": ["BoltzTraP2 interpolated the bands from 493 irreducible k-points. The sums over the Fermi surface are at 300 K, without spin–orbit coupling. The plasma frequency is Drude's, unscreened. All electrons are taken to have one mean free path λ, which isn't calculated. Correlations that make electrons heavier are left out."], "caution": "Some of these results are doubtful; see the notes after them.", "structure": {"cell": {"a": 9.881, "c": 4.101}, "sites": [["La", "1a", 0, 0, 0], ["La", "1d", "1/3", "2/3", 0.5], ["Ir", "1e", "2/3", "1/3", 0], ["Ir", "3j", 0.016, 0.4718, 0], ["Ir", "3k", 0.0031, 0.7362, 0.5], ["Al", "3j", 0.1685, 0.7764, 0], ["Al", "3j", 0.3816, 0.2117, 0], ["Al", "3k", 0.0093, 0.279, 0.5], ["Al", "3k", 0.5549, 0.4114, 0.5]], "relaxed_in": "r²SCAN", "starting_structure": "a calculated one from the Alexandria database"}, "values": {"plasma_frequency_eV": 2.54, "rms_fermi_velocity_1e5_m_per_s": 4.44, "resistivity_times_mean_free_path_1e-16_ohm_m2": 39.9, "lowest_plasma_frequency_eV": 0.94, "highest_plasma_frequency_eV": 4.2, "resistivity_times_mean_free_path_along_best_axis_1e-16_ohm_m2": 15.6, "resistivity_times_mean_free_path_along_worst_axis_1e-16_ohm_m2": 181}, "ground_state": {"method": "r²SCAN", "program": "dft", "energy_above_hull_meV_per_atom": 17, "magnetic_order": "none"}, "notes_on_the_results": {"notes": ["The plasma frequency is 0.94 eV in the ab plane and 4.20 along c, with a root mean square of 2.54. On their own k-mesh, these sums have 0.21 states per eV and atom at the Fermi level.", "The resistivity times λ is 181 × 10⁻¹⁶ Ω m² in the ab plane and 15.6 along c, with a harmonic mean of 39.9.", "Its free electrons move almost only along one direction. Such a metal often opens a gap by a Peierls distortion, which needs a larger cell or less symmetry than the relaxation allows."]}, "run_times": {"this_property": ["r²SCAN single point with band energies, 7 runs (21 atoms, 160 k-points): from 14 s (bands at 30 k-points) to 61 s (bands at 320 k-points) on 16 vCPUs (AMD EPYC), summing to 5.1 min.", "BoltzTraP2, band interpolation and Boltzmann transport, 4 runs (21 atoms, 7 bands): from 3 s (216 irreducible k-points) to 5 s (493 irreducible k-points) on 4 vCPUs (Intel Xeon), summing to 16 s.", "Together these used 82 vCPU-minutes."]}}